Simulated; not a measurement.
{"formula": "Ca10InNb5O24", "space_group": "P1", "property": "effective masses", "method": {"name": "r²SCAN without spin–orbit coupling or phonons, as the bare bands' conductivity masses, averaged over each edge's carriers at 300 K", "program": "The DFT code and BoltzTraP2 26.3.1", "known_error": "We have no test on bands as narrow as its holes', whose masses depend strongly on the functional, and whose real carriers often hop as small polarons, while in our tests the electrons' masses of 12 semiconductors were 8% off HSE06's."}, "notes": ["A carrier's mass is the harmonic mean over directions.", "The distance to the next band is the least at one k-point, among the states within 0.1 eV of the edge.", "A density-of-states mass gives the effective density of states at 300 K, and can lie under the conductivity mass where a band isn't parabolic.", "Values are capped at 50 mₑ. A heavier mass is only rough, and the interpolation's noise can make it far too light.", "The calculated cell is nearly 2 copies of a smaller one. That folds the bands, so the next band can be the same one, brought from another wavevector.", "The remaining notes are on the crystal's structure and ground state.", "In a wide-gap oxide of Ti, V, Nb, Ta, Mo or W, the gap in r²SCAN is typically 0 to 15% below the measured edge of absorption, by our tests."], "structure": {"cell": {"a": 7.986, "b": 7.989, "c": 9.715, "alpha": 113.33, "beta": 113.07, "gamma": 92.32}, "sites": [["Ca", "1a", 0, 0, 0], ["Ca", "1a", 0.001, 0.5019, 0.9838], ["Ca", "1a", 0.1093, 0.1564, 0.7453], ["Ca", "1a", 0.2041, 0.8047, 0.5066], ["Ca", "1a", 0.2153, 0.325, 0.4969], ["Ca", "1a", 0.3528, 0.9048, 0.2414], ["Ca", "1a", 0.5124, 0.5055, 0.0086], ["Ca", "1a", 0.5274, 0.0245, 0.0111], ["Ca", "1a", 0.6928, 0.2979, 0.4855], ["Ca", "1a", 0.7019, 0.8096, 0.4823], ["In", "1a", 0.8617, 0.4095, 0.2509], ["Nb", "1a", 0.0958, 0.6593, 0.749], ["Nb", "1a", 0.3489, 0.4034, 0.2427], ["Nb", "1a", 0.5994, 0.1683, 0.7416], ["Nb", "1a", 0.5992, 0.6711, 0.7466], ["Nb", "1a", 0.8723, 0.9126, 0.2522], ["O", "1a", 0.0196, 0.8404, 0.6611], ["O", "1a", 0.0429, 0.8143, 0.1582], ["O", "1a", 0.0644, 0.0529, 0.4722], ["O", "1a", 0.1558, 0.4959, 0.3168], ["O", "1a", 0.1642, 0.2626, 0.0203], ["O", "1a", 0.1952, 0.4714, 0.819], ["O", "1a", 0.2498, 0.8627, 0.9675], ["O", "1a", 0.3405, 0.6751, 0.6925], ["O", "1a", 0.3457, 0.2097, 0.3164], ["O", "1a", 0.4087, 0.6218, 0.215], ["O", "1a", 0.4071, 0.1305, 0.8084], ["O", "1a", 0.4603, 0.9693, 0.52], ["O", "1a", 0.5318, 0.3837, 0.701], ["O", "1a", 0.5544, 0.5704, 0.5122], ["O", "1a", 0.5746, 0.3303, 0.2074], ["O", "1a", 0.6591, 0.7441, 0.9825], ["O", "1a", 0.6592, 0.9856, 0.2958], ["O", "1a", 0.6844, 0.9256, 0.7987], ["O", "1a", 0.7618, 0.3401, 0.9886], ["O", "1a", 0.815, 0.1898, 0.698], ["O", "1a", 0.8277, 0.6887, 0.2863], ["O", "1a", 0.8783, 0.6338, 0.7925], ["O", "1a", 0.8803, 0.12, 0.1871], ["O", "1a", 0.9617, 0.4559, 0.5086]], "relaxed_in": "r²SCAN", "starting_structure": "a calculated one from the Materials Project"}, "values": {"electron_mass_mₑ": 2.2, "electron_masses_by_direction_mₑ": {"at 11° from [1−10]": 1.2, "at 11° from [110]": 2.0, "normal to the ab plane": "over 50"}, "electron_density_of_states_mass_mₑ": 3.6, "effective_density_of_conduction_states_at_300_K_per_cm3": 1.7e+20, "distance_to_the_next_conduction_band_eV": 0.17, "hole_mass_mₑ": 11, "hole_masses_by_direction_mₑ": {"at 3° from b": 4.5, "at 11° from the normal to the ab plane": 21, "at 11° from a": "over 50"}, "hole_density_of_states_mass_mₑ": 9.3, "effective_density_of_valence_states_at_300_K_per_cm3": 7.1e+20, "distance_to_the_next_valence_band_eV": 0.09}, "ground_state": {"method": "r²SCAN", "program": "dft", "energy_above_hull_meV_per_atom": 13, "magnetic_order": "none"}, "notes_on_the_results": {"notes": ["Electrons: 1.19 mₑ at 11° from [1−10], 1.96 at 11° from [110] and 360 normal to the ab plane, with a harmonic mean of 2.21. Their density-of-states mass, with all bands and valleys, is 3.60 mₑ. At the edge's own wavevector, the next band lies 0.25 eV higher. Among the states within 0.1 eV of the edge, that vertical distance falls to about 0.17 eV.", "Holes: 4.55 mₑ at 3° from b, 20.6 at 11° from the normal to the ab plane and 83 at 11° from a, with a harmonic mean of 10.7. Their density-of-states mass, with all bands and valleys, is 9.27 mₑ. At the edge's own wavevector, the next band lies 0.26 eV lower. Among the states within 0.1 eV of the edge, that vertical distance falls to about 0.09 eV."]}, "run_times": {"this_property": ["r²SCAN single point with band energies, 5 runs (40 atoms, 3×3×3 k-mesh): from 70 s (bands at 76 k-points) to 4.0 min (bands at 320 k-points) on 16 vCPUs (AMD EPYC), summing to 13 min.", "BoltzTraP2, band interpolation and Boltzmann transport (40 atoms, 12 bands, 608 irreducible k-points): 7 s on 4 vCPUs (AMD EPYC).", "Together these used 3.5 vCPU-hours."]}}